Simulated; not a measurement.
{"formula": "CoTeSe2", "space_group": "P2_1/m", "property": "Bader charges", "method": {"name": "r²SCAN+rVV10, with Bader's analysis of the density", "program": "our DFT code", "known_error": "In our tests on over 100 crystals, our DFT code's and VASP's mean charges of an element differed by 0.01 e in the median, and by about 0.3 e at most, in perchlorates, where our DFT code's match a calculation with all the electrons."}, "notes": ["A Bader charge is not an oxidation state: in a salt it's usually smaller, and in an alloy it also counts how the atoms share the space.", "Our own script averages the atoms' charges, and gives any maximum of the density on a bond between two like atoms of a non-metal or metalloid to those atoms.", "Electrons between the atoms, as in an electride, count as an atom's unless the density has a maximum there.", "The values leave out spin–orbit coupling."], "structure": {"cell": {"a": 5.817, "b": 3.625, "c": 8.685, "beta": 97.08}, "sites": [["Co", "2e", 0.238, 0.25, 0.0088], ["Te", "2e", 0.3583, 0.25, 0.564], ["Se", "2e", 0.6217, 0.25, 0.1324], ["Se", "2e", 0.8854, 0.25, 0.8454]], "relaxed_in": "r²SCAN+rVV10", "starting_structure": "a calculated one from the Alexandria database"}, "values": {"mean_charges_e": {"Co": 0.54, "Te": 0.13, "Se": -0.34}, "mean_basin_volumes_Å3": {"Co": 10.2, "Te": 33.8, "Se": 23.4}}, "ground_state": {"method": "r²SCAN+rVV10", "program": "our DFT code", "energy_above_hull_meV_per_atom": 125, "magnetic_order": "none"}, "notes_on_the_results": {"notes": ["The remaining notes are on the crystal's structure and ground state.", "The crystal's relaxation began in space group P-1 with 8 atoms in the primitive cell, and ended within 0.03 Å of the higher symmetry of space group P2_1/m."]}, "run_times": {"this_property": ["Our DFT code, r²SCAN+rVV10 single point with Bader charges (8 atoms, 490 k-points): 24 s on 16 vCPUs (AMD EPYC)."]}}